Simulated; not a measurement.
{"formula": "YZrAs2", "space_group": "P4/mmm", "property": "Bader charges", "method": {"name": "r²SCAN, with Bader's analysis of the density", "program": "our DFT code", "known_error": "In our tests on over 100 crystals, our DFT code's and VASP's mean charges of an element differed by 0.01 e in the median, and by about 0.3 e at most, in perchlorates, where our DFT code's match a calculation with all the electrons."}, "notes": ["A Bader charge is not an oxidation state: in a salt it's usually smaller, and in an alloy it also counts how the atoms share the space.", "Our own script averages the atoms' charges, and gives any maximum of the density on a bond between two like atoms of a non-metal or metalloid to those atoms.", "Electrons between the atoms, as in an electride, count as an atom's unless the density has a maximum there."], "structure": {"cell": {"a": 3.982, "c": 5.61}, "sites": [["Y", "1a", 0, 0, 0], ["Zr", "1d", 0.5, 0.5, 0.5], ["As", "1b", 0, 0, 0.5], ["As", "1c", 0.5, 0.5, 0]], "relaxed_in": "r²SCAN", "starting_structure": "a calculated one from the Alexandria database"}, "values": {"mean_charges_e": {"Y": 1.75, "Zr": 1.73, "As": -1.74}, "mean_basin_volumes_Å3": {"Y": 14.6, "Zr": 15.5, "As": 29.4}}, "ground_state": {"method": "r²SCAN", "program": "our DFT code", "energy_above_hull_meV_per_atom": 69, "magnetic_order": "none"}, "run_times": {"this_property": ["Our DFT code, r²SCAN single point with Bader charges (4 atoms, 2,304 k-points): 17 s on 4 vCPUs (AMD EPYC)."]}}